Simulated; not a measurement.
{"formula": "MgCN2", "space_group": "R-3m", "property": "barrier to an ion's migration", "of": {"ion": "Mg", "charge": 2, "mechanism": "vacancy", "path": "the easiest"}, "method": {"name": "r²SCAN in a supercell, on paths from nudged elastic bands in the learned potential PET-MAD", "program": "The DFT code, with UPET 0.3.1 and ASE 3.30 for the paths", "known_error": "For doubly charged ions in crystals without moments we have compared only four barriers with measurements, which plain r²SCAN missed by 0.1 to 0.3 eV, three of them too low."}, "notes": ["The barrier is the least energy, above the lowest form of one isolated vacancy, at which the hops that were found join into an endless path. The energy to make the vacancy, its binding to other defects, and zero-point motion are left out.", "The supercell has 64 atoms and repeats every 8.9 Å, with the crystal's lattice held. The vacancy is made by removing Mg²⁺, against a uniform background charge, so no polaron goes with it.", "The potential's own values and the size corrections come from structures that the learned potential PET-MAD relaxed and DFT didn't. The potential was trained on r²SCAN, and has no notion of charge.", "Each energy has its own size correction, for the strain between the defect and its periodic copies, which the potential finds in a cell of 256 atoms. By a sum over point charges, the charge's interaction with its copies makes the barrier too high by about 0.7 eV divided by the static permittivity, which wasn't calculated.", "Fixed settings of the search for hops, unless a run says otherwise: BFGS relaxes the defect's forms to 0.015 eV/Å or for 150 steps, whichever comes first. A band starts with 5 to 9 images between its ends, and has springs of 1 eV/Å² and the improved tangent. FIRE moves it to 0.3 eV/Å or for 25 steps, and then, with its top image climbing and looser limits for the others, to 0.04 eV/Å or for 80 steps. A band that passes a resting place is split there. A top image that hasn't settled is then moved on its own, by BFGS. A hop is given up if its ends relax to other places, if over 0.12 eV/Å is left on its top image, or if an atom jumps over 2.2 Å between images. In a larger cell BFGS relaxes each form and saddle to 0.01 eV/Å or for 110 steps, with a saddle kept from moving along its band. Any band still running 120 minutes into the search is stopped, and so is any relaxation at 180 minutes.", "Fixed settings of DFT's correction of a hop: it takes up to 10 quasi-Newton steps, which start from the potential's force constants and move no atom over 0.2 Å. They end once the next is predicted to change the energy by under 0.02 eV, or 0.06 after the last that is allowed, and that change is added. A saddle whose first forces reach 0.15 eV/Å (rms) is also tested by a step off it, if any step is left.", "The remaining notes are on the crystal's structure and ground state.", "The gap in r²SCAN is typically 20 to 30% too narrow, by our tests."], "caution": "Some of these results are doubtful; see the notes after them.", "structure": {"cell": {"a": 3.264, "c": 14.125}, "sites": [["Mg", "3a", 0, 0, 0], ["C", "3b", 0, 0, 0.5], ["N", "6c", 0, 0, 0.4134]], "relaxed_in": "r²SCAN", "starting_structure": "a calculated one from the Materials Project"}, "values": {"barrier_eV": 1.28, "path_crosses_the_crystal": "in the ab plane", "hops_calculated_in_DFT": [{"between": "two Mg sites", "length_Å": 3.26, "direction": "along a", "saddle_above_the_lowest_form_eV": 1.28}], "neighbours_of_the_moving_ion": {"at_the_limiting_saddle": "4 N at 1.94 to 2.21 Å and 4 C at 2.63 to 2.97 Å", "nearest_other_atom_there": "Mg at 2.70 Å", "nearest_N_there_had_they_not_moved": "1.55 to 2.35 Å", "nearest_N_when_it_is_on_its_lattice_site": "6 at 2.20 Å"}, "size_correction_in_the_barrier_eV": -0.09, "by_the_learned_potential_alone": {"barrier_eV": 1.23, "energies_along_the_limiting_hop_without_size_correction_eV": [0.0, 0.31, 0.9, 1.29, 1.32, 1.3, 0.91, 0.31, 0.0], "limiting_hop_bows_by_Å": 0.5}}, "ground_state": {"method": "r²SCAN", "program": "dft", "energy_above_hull_meV_per_atom": 0, "magnetic_order": "none"}, "notes_on_the_results": {"notes": ["For the vacancy, DFT's energy is that of a structure which the potential relaxed and DFT didn't, since DFT's forces on it were already small.", "On the potential's vacancy and saddle, r²SCAN found forces of 0.12 eV/Å (rms). Relaxing the saddle in r²SCAN moved atoms by up to 0.05 Å. That took 1 step for the saddle.", "Joining hops into one network in all three directions takes 3.77 eV, by a calculation that rests partly on structures which only the potential relaxed.", "In the supercell the potential has 1.32 eV for the saddle that limits its own easiest path, and on the same structures, with no atom moved, a second potential, PET-OMat, has 1.39 eV.", "The search follows a limited number of forms and hops, and can miss a lower path. Of 3 candidate hops, 2 were followed to a saddle.", "The remaining notes are on the crystal's structure and ground state.", "Learned potentials relaxed some other structures of this formula and put them higher, and DFT didn't calculate them, so one may still be lower."]}, "run_times": {"this_property": ["The learned potential PET-MAD, relaxations and nudged elastic bands for a vacancy's hops (63 atoms, at least 2 paths, minima and saddles relaxed again with 255 atoms): 4.1 min on 16 vCPUs (AMD EPYC).", "The learned potential PET-MAD, finite-difference Hessian to precondition DFT's steps, 2 runs (63 atoms): 57 to 58 s each on 4 vCPUs (AMD EPYC).", "r²SCAN single point, 3 runs (63 atoms, 1 k-point, charged cell): 11 to 12 s each on 4 vCPUs (AMD EPYC), summing to 35 s.", "Together these used 76 vCPU-minutes."]}}